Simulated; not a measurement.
{"formula": "Bi3AsS3", "space_group": "P2_1/m", "property": "effective masses", "method": {"name": "r²SCAN+rVV10 without spin–orbit coupling or phonons, as the bare bands' conductivity masses, averaged over each edge's carriers at 300 K", "program": "The DFT code and BoltzTraP2 26.3.1", "known_error": "In our tests on two lead chalcogenides, of whose gaps spin–orbit coupling takes much, masses without it were about four times the measured ones or more."}, "notes": ["The layers lie in the ab plane.", "A carrier's mass is the harmonic mean over directions.", "The distance to the next band is the least at one k-point, among the states within 0.1 eV of the edge.", "Coordinates of k are in the reciprocal axes of the conventional cell.", "The remaining notes are on the crystal's structure and ground state.", "Without spin–orbit coupling, the gap in r²SCAN+rVV10 of a compound of Pb, Bi or Po can be far wider than the real one, as it is in PbTe and Bi₂Te₃.", "With spin–orbit coupling a gap in r²SCAN+rVV10 is usually too narrow, so it needn't be nearer the real one than the gap without."], "caution": "Some of these results are doubtful; see the notes after them.", "structure": {"cell": {"a": 8.153, "b": 4.124, "c": 11.46, "beta": 100.09}, "sites": [["Bi", "2e", 0.093, 0.25, 0.3542], ["Bi", "2e", 0.6017, 0.25, 0.352], ["Bi", "2e", 0.7271, 0.25, 0.9003], ["As", "2e", 0.663, 0.25, 0.6447], ["S", "2e", 0.0447, 0.25, 0.1235], ["S", "2e", 0.1647, 0.25, 0.628], ["S", "2e", 0.5217, 0.25, 0.1249]], "relaxed_in": "r²SCAN+rVV10", "starting_structure": "a calculated one from the Alexandria database"}, "values": {"electron_mass_mₑ": 0.17, "electron_masses_by_direction_mₑ": {"at 2° from the normal to the ab plane": 0.42, "across that direction": 0.13}, "electron_mass_within_layers_mₑ": 0.13, "electron_density_of_states_mass_mₑ": 0.27, "effective_density_of_conduction_states_at_300_K_per_cm3": 3.5e+18, "conduction_bottom_at": "near k = (0.08, 0, −0.18)", "distance_to_the_next_conduction_band_eV": 0.21, "hole_mass_mₑ": 0.17, "hole_masses_by_direction_mₑ": {"along b": 0.091, "along a": 0.17, "normal to the ab plane": 1.1}, "hole_mass_within_layers_mₑ": 0.12, "hole_density_of_states_mass_mₑ": 0.47, "effective_density_of_valence_states_at_300_K_per_cm3": 8e+18, "valence_top_at": "near k = (0.1, 0, −0.29)", "distance_to_the_next_valence_band_eV": 0.15}, "ground_state": {"method": "r²SCAN+rVV10", "program": "dft", "energy_above_hull_meV_per_atom": 66, "magnetic_order": "none"}, "notes_on_the_results": {"notes": ["Spin–orbit coupling, which is left out, takes much of HSE06's gap, so the real masses may be far from these, and even several times lighter.", "With spin–orbit coupling HSE06 leaves little or no gap, so the real crystal may be a semimetal without these band edges.", "The remaining notes are on the crystal's structure and ground state.", "The crystal's relaxation moved far from the starting structure."]}, "run_times": {"this_property": ["r²SCAN+rVV10 single point with band energies, 6 runs (14 atoms, 60 k-points): from 9 s (bands at 44 k-points) to 32 s (bands at 264 k-points) on 16 vCPUs (AMD EPYC), summing to 2.1 min.", "r²SCAN+rVV10 single point with band energies (14 atoms, 60 k-points, bands at 2 k-points): 36 s on 4 vCPUs (Intel Xeon).", "BoltzTraP2, band interpolation and Boltzmann transport (14 atoms, 6 bands, 774 irreducible k-points): 32 s on 4 vCPUs (AMD EPYC).", "Together these used 38 vCPU-minutes."]}}